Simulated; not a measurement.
{"material": "amorphous SiO₂/largely crystalline HfO₂ with an oxide layer of 50% Mg and 50% Th", "family": "dipole layers between amorphous silica and largely crystalline hafnia", "design": {"dopant": "Th", "codopant": "Mg", "share": 50}, "added_cations_1e14_per_cm2": {"Mg": 3.63, "Th": 3.63}, "method": "Learned potentials made this structure. NEP89 quenched the two films, and PET-MAD relaxed them, and then, with every mass set to 25 u, melted the middle of the stack at 5000 K, held it at 3200 K for 4.5 ps, cooled it to 1400 K in 9 ps and then to 100 K, and relaxed it. r²SCAN at 500 eV (PAW, Γ point, dipole correction) then relaxed it for up to 12 steps, towards 0.12 eV/Å. Atoms tagged 0 stayed where the potentials put them, and those tagged 2 moved as one body. The undoped stacks' and crystalline oxides' values were calculated beforehand in the DFT code, with the same PAW files. A threshold shift is the vacuum step of a blank, which is the same stack with a layer of HfO₂, less this stack's.", "check_against_measurements": "This method missed its check: for six elements, differences between mean shifts were 0.32 V off, where 0.25 was allowed and predicting no change gives 0.44. That supports a large change's direction, and not its size. The other quantities are unchecked. No measured shift was compared for Th.", "limits": "There is no silicon channel, gate metal or fixed charge, and the layer was put at the interface by hand. The potentials have no explicit long-range electrostatics. PET-MAD's energies favour large dipoles more than r²SCAN's do, so it probably exaggerates differences between layers. The slab's free faces can set its gap. The melt's height is fixed by an assumed volume for each oxide, which the added thickness mostly repeats.", "note": "This is one small glass. Its step scatters from glass to glass by 0.6 to 1.2 V, depending on the layer, so only the mean of many is a prediction. A state's shares are as the DFT code divides it among the atoms, and another division would give other shares.", "zero_of_the_shifts": "The blank only adds HfO₂ to HfO₂, which should shift nothing, yet its vacuum step lies 0.26 ± 0.05 V from that of the stack with no layer, for an unknown cause. So the zero of these shifts is unsure by about that much, and those from the blank were mostly more negative than the measured ones.", "threshold_shift_of_all_cells_V": {"mean": -0.279, "standard_error": 0.066, "cells": 128, "mean_from_the_stack_with_no_layer": -0.014}, "r2SCAN": {"vacuum_step_hafnia_less_silica_eV": -1.644, "slab_gap_eV": 3.92, "highest_filled_state_shares": {"O": 0.95, "Si": 0.04, "Hf": 0.0, "Mg": 0.01, "Th": 0.0}, "lowest_empty_state_shares": {"O": 0.49, "Si": 0.01, "Hf": 0.36, "Mg": 0.02, "Th": 0.12}, "threshold_shift_V": 0.051, "largest_force_left_eV_per_angstrom": 0.074, "dopants": {"Mg": {"effective_coordination_number": 4.3, "oxygen_bond_angstrom": 2.015, "share_of_its_oxygens_on_Si": 0.6, "share_of_its_oxygens_on_Hf": 0.47}, "Th": {"effective_coordination_number": 6.56, "oxygen_bond_angstrom": 2.385, "share_of_its_oxygens_on_Si": 0.25, "share_of_its_oxygens_on_Hf": 0.75}}, "Si_O_Si_bridges": 42, "oxygens_on_one_Si": 12, "O_O_bonds": 0}, "structure_from_the_learned_potentials": {"cell_angstrom": [10.5, 10.5, 29.0], "elements": "O O O Si O Si O Si O O O Si Si O Si O Si O O Si O O O Si Si O O O Si Si O Si O Si O Si O Si O Si O O Si O Si O O O O Si O O O O O O O O O O Si O Si O Si O O O O O Si O O O O O Hf O Hf Hf Hf Hf O O O O Hf O O Hf O O Hf O O Hf O O Hf O O O Hf O O O O Hf O Hf Hf O O O Hf O Hf O Hf O Hf O O Hf O O O O O O O O O O Hf Hf O Hf O Hf O O Hf O Mg Mg O Th O O O O O Mg O Th Mg O O Th O O O Th", "tags": "00010110010111000001011011011100011010101001101101001010110000110101000111112111221121212222221222112111212122122211121211122221211211212212211211111111111111111111", "positions_angstrom": [[5.747, 2.725, 7.727], [1.735, 3.892, 5.759], [0.318, 4.396, 7.905], [6.206, 3.143, 9.212], [6.294, 5.914, 7.587], [4.822, 4.836, 11.481], [1.812, 5.928, 9.546], [0.259, 4.372, 6.278], [9.318, 0.576, 5.497], [0.562, 4.399, 12.856], [5.131, 6.697, 5.492], [9.45, 0.764, 11.7], [0.566, 4.827, 9.474], [3.989, 2.177, 14.583], [8.843, 1.992, 6.157], [10.344, 5.91, 5.874], [7.461, 5.685, 8.689], [9.013, 8.357, 6.137], [1.593, 8.544, 7.861], [5.34, 9.025, 12.542], [6.5, 4.325, 5.536], [5.983, 7.724, 11.859], [5.241, 1.948, 12.347], [5.953, 2.95, 6.138], [2.498, 6.83, 10.699], [8.389, 6.739, 12.62], [3.918, 0.04, 8.724], [1.12, 3.516, 10.362], [0.977, 3.125, 11.941], [3.254, 8.852, 8.658], [9.634, 3.344, 5.667], [9.035, 6.769, 6.339], [1.346, 0.962, 8.529], [3.886, 2.565, 13.021], [4.206, 4.169, 12.85], [6.416, 5.857, 5.958], [3.867, 6.06, 11.147], [2.049, 9.017, 6.378], [6.5, 1.768, 9.999], [10.226, 0.905, 8.56], [7.225, 6.514, 10.046], [4.352, 7.884, 7.83], [3.193, 3.701, 6.487], [9.843, 5.428, 10.283], [7.115, 6.632, 11.64], [0.735, 9.336, 5.521], [3.018, 8.285, 10.141], [6.326, 5.211, 12.112], [9.304, 1.963, 7.726], [6.268, 1.085, 11.431], [8.743, 6.346, 7.912], [9.842, 10.011, 7.833], [5.809, 3.857, 15.573], [4.4, 3.028, 5.574], [7.778, 1.008, 12.096], [3.531, 5.275, 6.968], [5.097, 3.942, 10.152], [2.412, 2.383, 12.385], [7.236, 1.981, 5.822], [2.794, 10.474, 6.486], [9.833, 9.723, 6.233], [7.792, 6.409, 5.384], [0.602, 2.316, 16.681], [9.928, 1.361, 16.147], [3.943, 6.858, 6.594], [9.674, 0.766, 10.093], [7.516, 4.09, 9.006], [9.687, 10.0, 12.651], [2.828, 7.73, 5.78], [3.059, 2.506, 7.609], [2.815, 0.906, 7.838], [5.534, 10.154, 11.38], [9.022, 0.92, 18.701], [1.954, 2.872, 19.956], [7.628, 3.639, 17.859], [10.408, 6.677, 14.467], [0.469, 5.706, 23.186], [5.106, 10.19, 16.362], [0.245, 4.588, 19.476], [8.389, 0.143, 16.823], [2.22, 8.37, 22.081], [7.467, 5.706, 23.186], [9.352, 3.053, 20.07], [0.973, 8.215, 17.479], [7.469, 6.958, 21.603], [5.794, 8.333, 19.852], [9.218, 8.369, 22.084], [2.499, 9.414, 15.637], [7.466, 4.234, 21.798], [5.715, 3.119, 22.088], [0.467, 9.485, 21.799], [9.216, 4.558, 23.613], [7.469, 0.454, 23.192], [7.466, 1.708, 21.611], [6.584, 1.077, 17.896], [0.468, 0.453, 23.193], [5.722, 9.807, 23.614], [2.218, 4.556, 23.616], [0.366, 1.405, 19.436], [1.651, 5.893, 19.118], [7.47, 9.487, 21.795], [5.662, 2.863, 19.929], [6.831, 5.183, 16.962], [4.844, 6.053, 16.83], [5.713, 1.75, 23.565], [4.005, 8.431, 17.779], [2.216, 6.998, 23.554], [0.547, 7.742, 19.34], [5.718, 7.001, 23.556], [3.966, 5.706, 23.184], [7.548, 2.339, 19.262], [3.964, 4.233, 21.796], [9.216, 9.805, 23.617], [9.219, 1.748, 23.565], [8.486, 7.086, 15.08], [9.226, 8.446, 19.985], [5.463, 9.802, 18.408], [2.215, 1.746, 23.567], [5.538, 1.606, 15.894], [5.715, 4.56, 23.61], [2.278, 9.727, 17.669], [6.362, 5.887, 18.877], [2.914, 6.598, 14.994], [2.216, 3.116, 22.091], [0.467, 6.958, 21.601], [3.968, 6.959, 21.601], [2.22, 9.804, 23.612], [4.232, 2.372, 17.194], [9.22, 6.999, 23.558], [9.503, 6.052, 19.236], [2.412, 8.165, 19.977], [0.468, 1.706, 21.609], [6.493, 6.653, 14.845], [3.597, 4.381, 18.394], [9.216, 3.118, 22.09], [3.843, 2.436, 19.182], [3.965, 1.707, 21.609], [5.72, 8.37, 22.082], [0.917, 10.072, 19.235], [3.97, 0.453, 23.192], [3.972, 9.486, 21.798], [8.417, 4.932, 15.112], [7.708, 7.403, 19.119], [0.468, 4.233, 21.799], [6.721, 4.8, 14.061], [10.352, 4.59, 14.673], [3.879, 8.677, 13.194], [4.735, 8.074, 15.438], [3.822, 0.385, 18.923], [8.117, 6.764, 17.066], [1.618, 1.306, 17.517], [0.163, 3.223, 17.991], [1.212, 3.439, 15.667], [8.047, 10.219, 13.847], [6.235, 9.393, 13.839], [1.583, 8.132, 14.086], [10.22, 6.066, 12.047], [7.366, 9.093, 17.923], [7.379, 1.022, 15.321], [4.025, 6.528, 19.218], [1.493, 7.108, 11.955], [8.727, 9.103, 15.431], [10.297, 2.042, 12.221], [3.52, 4.365, 16.128]]}, "structure_after_r2SCAN": {"cell_angstrom": [10.5, 10.5, 29.0], "elements": "O O O Si O Si O Si O O O Si Si O Si O Si O O Si O O O Si Si O O O Si Si O Si O Si O Si O Si O Si O O Si O Si O O O O Si O O O O O O O O O O Si O Si O Si O O O O O Si O O O O O Hf O Hf Hf Hf Hf O O O O Hf O O Hf O O Hf O O Hf O O Hf O O O Hf O O O O Hf O Hf Hf O O O Hf O Hf O Hf O Hf O O Hf O O O O O O O O O O Hf Hf O Hf O Hf O O Hf O Mg Mg O Th O O O O O Mg O Th Mg O O Th O O O Th", "tags": "00010110010111000001011011011100011010101001101101001010110000110101000111112111221121212222221222112111212122122211121211122221211211212212211211111111111111111111", "positions_angstrom": [[5.747, 2.725, 7.727], [1.735, 3.892, 5.759], [0.318, 4.396, 7.905], [6.224, 3.134, 9.191], [6.294, 5.914, 7.587], [4.806, 4.794, 11.414], [1.836, 5.917, 9.508], [0.259, 4.372, 6.278], [9.318, 0.576, 5.497], [0.708, 4.39, 12.764], [5.131, 6.697, 5.492], [9.494, 0.775, 11.666], [0.593, 4.809, 9.463], [4.084, 2.11, 14.438], [8.843, 1.992, 6.157], [10.344, 5.91, 5.874], [7.461, 5.685, 8.689], [9.013, 8.357, 6.137], [1.593, 8.544, 7.861], [5.394, 9.055, 12.388], [6.5, 4.325, 5.536], [5.968, 7.647, 11.89], [5.239, 1.836, 12.181], [5.953, 2.95, 6.138], [2.528, 6.826, 10.648], [8.393, 6.637, 12.57], [3.918, 0.04, 8.724], [1.168, 3.472, 10.29], [1.03, 3.086, 11.866], [3.265, 8.865, 8.643], [9.634, 3.344, 5.667], [9.035, 6.769, 6.339], [1.346, 0.962, 8.529], [3.902, 2.452, 12.88], [4.143, 4.072, 12.716], [6.416, 5.857, 5.958], [3.895, 6.052, 11.097], [2.049, 9.017, 6.378], [6.603, 1.757, 9.917], [10.226, 0.905, 8.56], [7.227, 6.548, 10.015], [4.352, 7.884, 7.83], [3.193, 3.701, 6.487], [9.879, 5.391, 10.294], [7.108, 6.588, 11.602], [0.735, 9.336, 5.521], [3.05, 8.288, 10.117], [6.32, 5.154, 12.027], [9.304, 1.963, 7.726], [6.34, 1.026, 11.308], [8.743, 6.346, 7.912], [9.842, 10.011, 7.833], [5.982, 3.901, 15.268], [4.4, 3.028, 5.574], [7.822, 0.979, 12.034], [3.531, 5.275, 6.968], [5.078, 3.894, 10.096], [2.416, 2.234, 12.28], [7.236, 1.981, 5.822], [2.794, 10.474, 6.486], [9.833, 9.723, 6.233], [7.792, 6.409, 5.384], [0.847, 2.324, 16.457], [10.244, 1.259, 15.979], [3.943, 6.858, 6.594], [9.69, 0.758, 10.074], [7.516, 4.09, 9.006], [9.791, 10.005, 12.588], [2.828, 7.73, 5.78], [3.059, 2.506, 7.609], [2.815, 0.906, 7.838], [5.677, 10.068, 11.148], [9.138, 1.03, 18.508], [2.06, 3.032, 19.684], [7.735, 3.704, 17.583], [10.54, 6.707, 14.256], [0.587, 5.881, 22.886], [5.29, 10.243, 16.13], [0.401, 4.666, 19.173], [8.585, 0.185, 16.66], [2.338, 8.546, 21.782], [7.586, 5.882, 22.886], [9.463, 3.209, 19.776], [1.081, 8.277, 17.21], [7.588, 7.134, 21.303], [5.927, 8.429, 19.609], [9.336, 8.545, 21.784], [2.689, 9.477, 15.5], [7.585, 4.41, 21.499], [5.834, 3.294, 21.788], [0.586, 9.66, 21.499], [9.335, 4.734, 23.314], [7.588, 0.63, 22.892], [7.584, 1.883, 21.311], [6.752, 1.132, 17.67], [0.587, 0.629, 22.893], [5.841, 9.982, 23.314], [2.336, 4.732, 23.316], [0.485, 1.527, 19.183], [1.794, 6.014, 18.934], [7.589, 9.663, 21.495], [5.763, 3.002, 19.643], [6.955, 5.272, 16.721], [4.959, 6.1, 16.588], [5.831, 1.926, 23.265], [4.19, 8.48, 17.553], [2.335, 7.174, 23.254], [0.651, 7.819, 19.065], [5.836, 7.177, 23.256], [4.085, 5.882, 22.884], [7.655, 2.446, 19.009], [4.083, 4.408, 21.496], [9.334, 9.981, 23.317], [9.338, 1.924, 23.265], [8.648, 7.136, 14.934], [9.344, 8.569, 19.698], [5.632, 9.888, 18.162], [2.334, 1.922, 23.267], [5.734, 1.649, 15.676], [5.834, 4.736, 23.31], [2.447, 9.776, 17.536], [6.464, 5.965, 18.643], [3.049, 6.704, 14.764], [2.334, 3.291, 21.791], [0.586, 7.133, 21.301], [4.087, 7.134, 21.301], [2.339, 9.98, 23.312], [4.512, 2.501, 16.966], [9.339, 7.175, 23.258], [9.648, 6.139, 19.014], [2.529, 8.372, 19.627], [0.586, 1.882, 21.309], [6.672, 6.662, 14.745], [3.637, 4.461, 18.077], [9.334, 3.294, 21.79], [3.947, 2.537, 18.893], [4.083, 1.883, 21.309], [5.839, 8.546, 21.782], [0.97, 10.189, 18.926], [4.089, 0.629, 22.892], [4.091, 9.662, 21.498], [8.625, 4.965, 15.015], [7.832, 7.47, 18.905], [0.586, 4.409, 21.499], [7.032, 4.833, 13.878], [10.534, 4.638, 14.572], [3.914, 8.82, 13.022], [4.832, 8.122, 15.248], [4.004, 0.471, 18.684], [8.28, 6.813, 16.904], [1.924, 1.444, 17.355], [0.294, 3.276, 17.691], [1.429, 3.45, 15.434], [8.128, 10.232, 13.743], [6.307, 9.468, 13.662], [1.654, 8.281, 13.946], [10.3, 6.068, 12.036], [7.517, 9.147, 17.69], [7.612, 1.092, 15.161], [4.154, 6.584, 18.95], [1.526, 7.137, 11.884], [8.886, 9.131, 15.258], [10.285, 2.086, 12.181], [3.699, 4.408, 15.8]]}, "run_times": ["melt and quench of 2 cells with the learned potential PET-MAD, 64 runs (164 atoms): 2,047 to 6,307 s each on 4 vCPUs (AMD EPYC, Intel Xeon).", "r²SCAN relaxation, 128 runs (164 atoms): 174 to 1,179 s each on 16 vCPUs (AMD EPYC, Intel Xeon).", "HSE06 single point, 4 runs (164 atoms): 700 to 747 s each on 16 vCPUs (AMD EPYC)."]}